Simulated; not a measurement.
{"formula": "BaGdAuSe2S", "space_group": "Cmcm", "property": "refractive index and optical absorption", "method": {"name": "r²SCAN+rVV10 by independent particles, moved to HSE06's gap, without excitons, local fields, phonons or spin–orbit coupling", "program": "dft", "known_error": "We have no test on magnets, and in our tests on 54 other crystals with direct gaps over 1.2 eV, it missed the refractive index measured below the gap by 3% on average."}, "notes": ["The onsets share the error of HSE06's gap. In our tests on 150 semiconductors to which it gave 1 to 4 eV, HSE06 missed the measured gap by 0.3 eV on average, and was up to about 1 eV too narrow in ionic ones.", "The remaining notes are on the crystal's structure and ground state.", "The gap in r²SCAN+rVV10 is typically 20 to 30% too narrow, by our tests.", "r²SCAN+rVV10 can choose the wrong magnetic order, or give one to a crystal that really has none."], "structure": {"cell": {"a": 4.198, "b": 13.956, "c": 10.474}, "sites": [["Ba", "4c", 0, 0.2583, 0.25], ["Gd", "4a", 0, 0, 0], ["Au", "4c", 0, 0.5308, 0.25], ["Se", "8f", 0, 0.3584, 0.551], ["S", "4c", 0, 0.9261, 0.25]], "relaxed_in": "r²SCAN+rVV10", "starting_structure": "a calculated one from the Open Quantum Materials Database"}, "values": {"refractive_index_at_long_wavelengths": 2.68, "electronic_permittivity": 7.18, "refractive_index_at_589_nm": 2.94, "refractive_index_at_589_nm_by_polarisation": {"along a": 2.98, "along b": 2.89, "along c": 2.94}, "birefringence_at_long_wavelengths": 0.058, "birefringence_at_589_nm": 0.093, "abbe_number": null, "onset_of_direct_absorption_at_1_per_μm_eV": 2.47, "onset_above_band_gap_eV": 0.5, "onset_of_direct_absorption_at_10_per_μm_eV": 2.98, "direct_absorption_at_589_nm_per_μm": 0, "efficiency_of_an_ideal_solar_cell_0.5_μm_thick_by_direct_absorption_percent": 10.6}, "ground_state": {"method": "r²SCAN+rVV10", "program": "dft", "energy_above_hull_meV_per_atom": 13, "magnetic_order": "antiferromagnetic"}, "notes_on_the_results": {"notes": ["Every transition is moved up by 0.52 eV, which makes the least direct gap 2.33 eV, as in HSE06. The band gap in HSE06 is 1.97 eV, and without phonons nothing is absorbed between the two.", "The transition across r²SCAN+rVV10's least direct gap is allowed: its Kane energy 2|p|²/m is 1.38 eV, as a mean over polarisations (4.1 along a, 0.00 along b and 0.00 along c).", "Some polarisation reaches 1 per μm at 2.36 eV, and at 2.61 eV all of them do, a spread of 0.25 eV. By axis, it is first reached at 2.36 eV along a, 2.61 eV along b and 2.54 eV along c.", "Up to 9 eV, the mean ε₂, smoothed by 0.1 eV, has peaks of 9.6 at 4.1 eV and 10 at 4.8 eV.", "The mean index rises by 0.3181 from 656 to 486 nm, for an Abbe number of 6.1, which doesn't count, since the crystal absorbs at or near those wavelengths.", "Sunlight (AM1.5G) offers 15.3 mA/cm² above the band gap of 1.97 eV, of which a film 500 nm thick on a mirror, with no reflection at its front, absorbs 7.0 by direct transitions. With only the radiative loss of a perfect absorber with that gap, a film's efficiency would be 10.6%. With so indirect a gap a real film also absorbs with a phonon's help, as silicon does, and could be far more efficient.", "In a magnet one shift for all transitions is crude, and those within an ion's own shell, which colour many such crystals, are missing. If p, d or f levels of Au form a band edge, spin–orbit coupling mixes them, which can shrink the spread between polarisations. r²SCAN+rVV10 misplaces the f levels of Gd, so the transitions from or to them are unreliable."]}, "run_times": {"this_property": ["HSE06 single point with band energies (24 atoms, 12 k-points, bands at 7 k-points, spin-polarised): 70 s on 32 vCPUs (AMD EPYC).", "PBEsol+U single point (24 atoms, 4 k-points, spin-polarised): 15 s on 4 vCPUs (Intel Xeon).", "HSE06 single point (24 atoms, 12 k-points, spin-polarised): 36 s on 32 vCPUs (Intel Xeon).", "r²SCAN+rVV10 single point with independent-particle optics (24 atoms, 72 k-points, 349 bands, k·p interpolation between the k-points, spin-polarised): 5.9 min on 16 vCPUs (Intel Xeon).", "r²SCAN+rVV10 single point with independent-particle optics (24 atoms, 72 k-points, 1 k-point for the optics, 110 empty bands, spin-polarised): 2.2 min on 16 vCPUs (Intel Xeon).", "Together these used 3.1 vCPU-hours."]}}